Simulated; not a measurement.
{"formula": "Ti2Ni2GaSb", "space_group": "I-42d", "property": "point defect", "of": {"defect": "C on Sb's site"}, "method": {"name": "HSE06 supercell at one k-point, with the atoms held where r²SCAN left them after a search in PBEsol, and corrected for its size", "program": "VASP 6.6.1, with our DFT code for the band gap and the permittivities, our DFT code for the step to the valence-band top, and pydefect 0.10.1 for the correction", "known_error": "Only two deep acceptors' levels were checked, which were 0.06 and 0.13 eV deeper than measured. Any check of this hybrid's levels against measurement, here or in the notes, used r²SCAN's step from the supercell's highest filled level to the valence-band top. None was repeated with the hybrid's own step, which is used here. That step is calculated in our DFT code, and is taken to be the same in VASP."}, "notes": ["Charges from +1 to −1 were calculated, in a supercell of 60 atoms whose images lie 10.8 Å apart. There, at one mean-value k-point, away from Γ, VASP relaxed nine defect structures with PBEsol, and then, with r²SCAN, the best at each charge that the defect held. A relaxation stops, often at its first step in the second functional, once it is predicted to gain under 4 meV more in the first or 8 meV in the second, and that gain is counted. One that runs out of steps may have up to 50 meV left. The size correction (after Kumagai and Oba) uses a static permittivity of 28 to 29 by axis.", "This method has missed carriers that trap themselves on low-spin Co in its oxides, so it may miss one on Ni here, and a level near a band edge may in truth be deeper.", "Only the nearest neighbours are listed, so longer bonds may be left out.", "The remaining notes are on the crystal's structure and ground state.", "In an intermetallic compound, boride, carbide or silicide of a transition metal, the gap in r²SCAN can be too wide as well as too narrow."], "structure": {"cell": {"a": 5.783, "c": 11.537}, "sites": [["Ti", "8c", 0, 0, 0.2422], ["Ni", "8d", 0.2453, 0.25, 0.125], ["Ga", "4a", 0, 0, 0], ["Sb", "4b", 0, 0, 0.5]], "relaxed_in": "r²SCAN", "starting_structure": "a calculated one from the Open Quantum Materials Database"}, "values": {"host_band_gap_eV": 0.71, "stable_charges": [1, -1], "further_charges_may_be_stable": true, "transition_levels": [{"charges": "+1/-1", "above_valence_band_eV": 0.15, "below_conduction_band_eV": 0.56}]}, "ground_state": {"method": "r²SCAN", "program": "our DFT code", "energy_above_hull_meV_per_atom": 0, "magnetic_order": "none"}, "notes_on_the_results": {"notes": ["VASP then ran HSE06 on three of the defect's structures and on the perfect cell, with the atoms held. Those are the states that were stable in r²SCAN or might become so, and the hybrid hasn't tested any other charge. The valence-band top is the perfect cell's highest level, moved by HSE06's own step from its k-point to the true top, and the gap of 0.7 eV is HSE06's by our DFT code. These values leave out spin–orbit coupling, which hardly changes the ground state's gap. The step from the perfect cell's highest filled level to the valence-band top is 0.20 eV, by two HSE06 runs in our DFT code on r²SCAN's structures: the perfect supercell at its one k-point, and the crystal's own cell on a k-mesh. Having only one k-point shifts that level, usually downwards through the exact exchange, and counting the step from it cancels that error.", "As the Fermi level rises through the gap, the defect's charge goes from +1 to −1. (+1/−1) lies 0.15 eV above the valence-band top and 0.56 eV below the conduction-band bottom. It takes more than one electron at once, but there the charge 0 lies 0.00 eV higher, so near that a negative U isn't shown.", "Counting from the valence-band top, the study from r²SCAN's energies, in the same gap, has (+1/−1) at 0.18 eV. Not all of that study's levels are settled.", "At a charge of −1, it has 4 Ni at 2.32 to 2.36 Å and 6 Ti at 2.69 to 2.86 Å, where Sb had 4 Ni at 2.52 Å and 6 Ti at 2.89 to 2.97 Å. At a charge of +1, it has 3 Ni at 2.05 to 2.12 Å and 3 Ti at 2.41 to 2.51 Å, where Sb had 4 Ni at 2.52 Å and 6 Ti at 2.89 to 2.97 Å (of which 3 Ti are now 3.28 to 3.48 Å away and 1 Ni is now 3.22 Å away), and lies 0.7 Å off the site."]}, "run_times": {"this_property": ["Our DFT code, r²SCAN single point (12 atoms, 75 k-points): 10 s on 4 vCPUs (AMD EPYC).", "Our DFT code, HSE06 single point with band energies (12 atoms, 75 k-points, bands at 2 k-points): 1.9 min on 16 vCPUs (AMD EPYC).", "Our DFT code, r²SCAN single point with band energies (12 atoms, 5×5×5 k-mesh, bands at 4 k-points): 13 s on 4 vCPUs (AMD EPYC).", "Our DFT code, r²SCAN DFPT Γ-point phonons, permittivity and Born charges with their ground state (12 atoms, 200 k-points, further k-points of its own for the field's response): 89 s on 16 vCPUs (AMD EPYC).", "pydefect, finite-size charge corrections, 10 runs: 2 s each on 4 vCPUs (AMD EPYC), summing to 20 s.", "Our DFT code, HSE06 single point of the perfect supercell for the step to the valence-band top (60 atoms, 1 k-point): 48 s on 16 vCPUs (Intel Xeon).", "Our DFT code, HSE06 single point with band edges for the step to the valence-band top (12 atoms, 125 k-points): 47 s on 16 vCPUs (Intel Xeon).", "Its runs, timed or not, include those on the perfect crystal, and the semilocal search for the defect's structures."]}}